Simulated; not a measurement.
{"formula": "BAs", "crystal": "BAs", "space_group": "F-43m", "property": "how much a point defect lowers the lattice thermal conductivity", "of": {"defect": "Ti on B's site", "site": "4a (0, 0, 0)", "charge": 0, "unpaired_electrons": 1, "guest's_distance_from_that_site_in_r²SCAN_Å": 1.94, "masses_amu": {"Ti": 47.9, "B": 10.8}, "1e20_per_cm3_as_percent_of_the_atoms": 0.14}, "series": ["Defects on B's site in BAs, at a charge of 0, as scatterers of heat", "Ti on B's site in BAs, at each charge, as a scatterer of heat", "Ti on B's site in different crystals, at a charge of 0, as a scatterer of heat"], "method": {"programs": "VASP 6.6.1 for the forces, phono3py 4.13 for three-phonon scattering and the Boltzmann equation, FourPhonon 1.3 for four-phonon scattering, and our own scripts for the sum over the three lowest branches, isotope scattering (by Tamura's formula), relaxations, force constants and T-matrix", "steps": ["The defect's spin and starting structure were taken from a separate search of ours in VASP, among several structures. By that search's energies in r²SCAN, set against HSE06's band edges, this is its stable charge for Fermi levels from 0.72 to 1.33 eV above the valence-band top, in a gap of 1.83 eV.", "It was relaxed in r²SCAN in supercells of 64 and 216 sites, and from r²SCAN's structure in HSE06 and in PBEsol in 64, each at that method's own lattice constants, with its spin held. Since one k-point can distort a defect in the small supercell, r²SCAN relaxed it there with 4 symmetric ones, and the force that one alone then leaves was taken out of the other two methods' relaxations. Its distances and stretching constants are given for the large supercell in r²SCAN, and for the small one in the other two. ", "In each of those, force constants were calculated for the guest and its first neighbours, and for any far-moved or spin-bearing atoms and their neighbours, by moves of ±0.02 Å, with symmetry used for equivalent atoms. In r²SCAN's small supercell that was done for the nearest 20 atoms, out to about the second neighbours, and every method takes the outer ones' part from there. HSE06 and PBEsol take the change from the small supercell to the large one from r²SCAN. Further out, to about 9 Å, the change in the force constants comes from the defect's strain and the pure crystal's third-order constants.", "Each phonon's rate of scattering is the T-matrix's, which holds to all orders for one defect in an endless crystal (after Mingo and others, 2010). It's averaged over the defect's orientations, multiplied by the concentration, and added to the phonon's other rates. A rate that is given for a frequency is a weighted mean over the phonons within about 12% of it, each scaled to it as the fourth power (or within about 20% and as the square, for the pure crystal's). So near a sharp resonance it can be far from the rate at that very frequency. Mass and bonds interfere, so their separate parts don't add up to the whole. A resonance here is a frequency at which one scattering channel's phase shift rises through an odd multiple of π/2, where that channel scatters as strongly as it can. It may be sharp or very broad, and is counted only if the shift goes on by at least 0.1π before it falls back. The shifts are found with the crystal's spectrum smoothed over about 0.2% of its highest frequency, so a resonance that needs a sharper feature of that spectrum, such as a flat band's edge, isn't counted. In 200 tests on coarser grids of frequencies and wavevectors, 96% gave the same result within 3%. In the others the lowest resonance moved by up to 60%, or was found on only one grid.", "The pure crystal was relaxed in each method, at 0 K and with no thermal expansion. HSE06's was relaxed in r²SCAN with the hybrid's change in the forces and stress added, as found in a supercell of 64 atoms.", "Its harmonic force constants come from moving each atom by ±0.02 Å, in r²SCAN in a supercell of 216 atoms. HSE06's and PBEsol's are those, plus the method's own difference from r²SCAN in 64 atoms. Each supercell has one k-point, away from Γ, and a cutoff of 420 eV. The dipoles' long-range part has VASP's Born charges in PBEsol, and the electronic permittivity in r²SCAN from our DFT code.", "Its third- and fourth-order constants were fitted to the forces in small, randomly shaken supercells, in r²SCAN and in PBEsol. HSE06 has no fit of its own. It takes r²SCAN's, with the third order multiplied by 1.04, the ratio of the two methods' cubic forces in one shaken supercell.", "The conductivity is the lattice's alone, with three-phonon, four-phonon and natural isotope scattering, and is a mean over directions unless one is named. Relaxation times were summed over a mesh of 29,791 wavevectors, except in the three lowest branches, which our own script summed over 6,000 distinct ones that crowd towards Γ. There the three- and four-phonon rates are interpolated, with the three-phonon ones near Γ calculated on meshes two and four times as fine. For longer waves than were calculated, both are taken to fall as the square of the frequency. What the full solution of the Boltzmann equation adds to the relaxation times' result was taken from a mesh of 9,261 wavevectors, and the tunnelling between branches was added."], "known_error": "This method missed our pass mark against measurements at 300 K. For 11 impurities that give few free carriers, r²SCAN's added thermal resistivity is typically off by a factor of 1.6, either way, where the mark was 1.5. The worst three are off by 2.5 to 3, and the conductivity itself typically by 22%. Of 21 pairs of their samples that differ clearly, 15 are in the right order. A twelfth impurity gave no result. The change in the force constants is cut off beyond the nearest atoms, in every method alike. Against r²SCAN's own forces for a frozen sound wave, on ten dopants, that put the bonds' part of the scattering off by about 10% in the middle of the acoustic band, and by a typical factor of 1.5 (2.7 at worst) at the lowest frequencies tested, either way. Against published calculations of 12 defects, r²SCAN's added resistivity is within 40% for nine. For three shallow dopants it's about two to four times smaller than theirs, which we haven't explained."}, "results": {"r²SCAN": {"mean_conductivity_at_300_K_W_per_m_K": {"pure": 1450, "1e17 per cm³": 1370, "1e18 per cm³": 937, "1e19 per cm³": 281, "1e20 per cm³": 71.8, "1e21 per cm³": 22.0}, "defects_per_cm3_that_lower_it_by": {"a tenth": 1.9e+17, "half": 1.9e+18}, "with_1e20_defects_per_cm3": {"fall_at_300_K_percent": 95, "added_thermal_resistivity_at_300_K_m_K_per_kW": 13, "conductivity_at_300_K_with_part_of_the_scattering_W_per_m_K": {"the change of mass alone": 394, "the change of the bonds alone": 72.3}, "other_conductivities_W_per_m_K": {"at 200 K": {"pure": 2620, "with_defects": 96.8}, "at 400 K": {"pure": 882, "with_defects": 60.0}, "at 600 K": {"pure": 435, "with_defects": 48.2}, "with boundaries that limit free paths to 20 nm, at 300 K": {"pure": 24.7, "with_defects": 13.2}, "with boundaries that limit free paths to 100 nm, at 300 K": {"pure": 111, "with_defects": 24.2}, "with boundaries that limit free paths to 1000 nm, at 300 K": {"pure": 617, "with_defects": 35.8}}, "below_which_half_of_the_heat_is_carried_by_relaxation_times_at_300_K": {"frequency_THz": {"pure": 5.7}, "free_path_nm": {"pure": 870}}, "mean_scattering_rates_of_phonons_at_300_K_per_ns": {"1.5 THz": {"by_the_defects": 2.9, "by_their_mass_alone": 0.059, "by_their_bonds_alone": 2.8, "in_the_pure_crystal": 3.8}, "2 THz": {"by_the_defects": 18, "by_their_mass_alone": 0.21, "by_their_bonds_alone": 18, "in_the_pure_crystal": 7.9}, "3 THz": {"by_the_defects": 210, "by_their_mass_alone": 1.5, "by_their_bonds_alone": 210, "in_the_pure_crystal": 8.1}, "4 THz": {"by_the_defects": 150, "by_their_mass_alone": 9.8, "by_their_bonds_alone": 150, "in_the_pure_crystal": 4.7}, "6 THz": {"by_the_defects": 150, "by_their_mass_alone": 12, "by_their_bonds_alone": 150, "in_the_pure_crystal": 3.8}, "8 THz": {"by_the_defects": 120, "by_their_mass_alone": 4.6, "by_their_bonds_alone": 120, "in_the_pure_crystal": 9.2}}}, "lowest_resonance": {"frequency_THz": 2.7}, "the_guest's_neighbours": [{"to": "1 B", "distance_Å": 2.19, "stretching_constant_eV_per_Å2": 5.2}, {"to": "2 B", "distance_Å": 2.22, "stretching_constant_eV_per_Å2": 6.2}, {"to": "2 As", "distance_Å": 2.41, "stretching_constant_eV_per_Å2": 9.0}, {"to": "1 As", "distance_Å": 2.44, "stretching_constant_eV_per_Å2": 9.0}, {"to": "1 As", "distance_Å": 2.57, "stretching_constant_eV_per_Å2": 5.4}, {"to": "2 As", "distance_Å": 2.61, "stretching_constant_eV_per_Å2": 5.7}, {"to": "1 As", "distance_Å": 3.97, "stretching_constant_eV_per_Å2": 0.4}], "B's_neighbours_in_the_pure_crystal": [{"to": "4 As", "distance_Å": 2.07, "stretching_constant_eV_per_Å2": 8.2}], "principal_stiffnesses_against_moving_that_atom_alone_eV_per_Å2": {"Ti": [16.9, 19.5, 23.4], "B in the pure crystal": [16.8, 16.8, 16.8]}}, "HSE06": {"no_result": "In r²SCAN, its distortion in the large supercell is much like that in the small one, but turned or mirrored. So the force constants that HSE06 takes from r²SCAN don't fit its own, and no values are given."}, "PBEsol": {"no_result": "In r²SCAN, its distortion in the large supercell is much like that in the small one, but turned or mirrored. So the force constants that PBEsol takes from r²SCAN don't fit its own, and no values are given."}}, "agreement": "Fewer than two methods gave a result, so there's nothing to compare.", "structure": {"host": {"cell_in_Å": {"r²SCAN": {"a": 4.787}, "HSE06": {"a": 4.768}, "PBEsol": {"a": 4.778}}, "sites_in_r²SCAN": [["B", "4a", 0.0, 0.0, 0.0], ["As", "4c", 0.25, 0.25, 0.25]], "starting_structure": "a measured one from the Crystallography Open Database"}, "the_guest's_place_in_r²SCAN_as_fractions_of_the_cell": [0.767, 0.236, 0.233], "nearby_atoms_in_r²SCAN_in_Å_from_the_guest_with_x_along_a_and_y_in_the_plane_of_a_and_b": [["Ti", 0.0, 0.0, 0.0], ["B", -1.31, -1.17, 1.31], ["B", -1.36, 1.32, -1.15], ["B", 1.15, 1.32, 1.36], ["As", 2.4, 0.05, 0.06], ["As", -0.06, 0.05, -2.4], ["As", -0.05, -2.44, 0.05], ["As", -0.09, 2.57, 0.09], ["As", -2.6, 0.08, 0.06], ["As", -0.06, 0.08, 2.6]]}, "notes": {"on all the methods": ["These values are for this defect alone, spread at random, with no clusters or precipitates. The higher concentrations may be far more than the crystal can dissolve.", "Scattering by the defect's spin, or by its hopping between equivalent distortions, is left out.", "In r²SCAN the guest has moved 1.9 Å off the site of the B that it replaces, so it isn't a plain substitution, and is more like an interstitial beside a vacancy.", "In r²SCAN the defect has less symmetry in the small supercell than in the large one. So where HSE06 and PBEsol split neighbours or stiffnesses that are alike in r²SCAN, that's probably their small supercell's doing.", "Spin–orbit coupling is left out.", "In r²SCAN, the added resistivity at 1e20 per cm³ changes by 7.3% without the finest mesh of wavevectors, by relaxation times, and by 2.8% if the second neighbours' own force constants come from the strain alone.", "The pure crystal's own force constants and scattering rates were calculated once beforehand, in 80 core-hours, which the runs below leave out."]}, "run_times": ["r²SCAN relaxation in VASP, 3 runs (64 to 216 atoms): 728 to 1,654 s each on 32 vCPUs (AMD EPYC, Intel Xeon).", "r²SCAN relaxation in VASP (64 atoms): 71 s on 16 vCPUs (AMD EPYC).", "r²SCAN force constants in VASP, 3 runs (64 atoms): 923 to 2,645 s each on 16 vCPUs (AMD EPYC, Intel Xeon).", "the change in the force constants, and the supercell's stability, 8 runs: 2 to 3 s each on 4 vCPUs (AMD EPYC).", "r²SCAN force constants in VASP, 6 runs (216 atoms): 1,376 to 2,228 s each on 32 vCPUs (AMD EPYC, Intel Xeon).", "the T-matrix, and the Boltzmann equation in phono3py, 3 runs: 289 to 410 s each on 16 vCPUs (AMD EPYC, Intel Xeon).", "the scattering's phase shifts, for any resonances, 3 runs: 80 to 111 s each on 16 vCPUs (AMD EPYC, Intel Xeon).", "HSE06 relaxation in VASP, 2 runs (64 atoms): 1,019 to 1,626 s each on 16 vCPUs (AMD EPYC).", "HSE06 single point, with the orbitals' phases, in VASP (64 atoms): 335 s on 16 vCPUs (AMD EPYC).", "HSE06 force constants in VASP, 4 runs (64 atoms): 2,806 to 4,284 s each on 16 vCPUs (AMD EPYC).", "PBEsol relaxation in VASP (64 atoms): 171 s on 16 vCPUs (AMD EPYC).", "PBEsol force constants in VASP (64 atoms): 946 s on 16 vCPUs (Intel Xeon)."]}